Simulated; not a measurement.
{"formula": "Cs3SiTe3", "space_group": "C2/m", "property": "electric field gradients and quadrupole couplings", "method": {"name": "r²SCAN+rVV10", "program": "our DFT code", "known_error": "In our tests on 74 crystals, 83 quadrupole couplings of various elements lay typically 10% from the measured ones, and within 25% four times in five, though small ones can be far off."}, "notes": ["The gradients are for atoms at rest. Vzz is the tensor's principal value of largest size. A coupling is the size of eQVzz/h, for the isotope's tabulated quadrupole moment Q (Stone, IAEA, INDC(NDS)-0833, 2021). A site's number counts its element's sites in the structure's order.", "Spin–orbit coupling is left out, which can move the gradients at and beside Te. In our tests it moved some heavy elements' by next to nothing, and Bi's in Bi₂Se₃ by over half.", "The remaining notes are on the crystal's structure and ground state.", "Only estimates put some other structures of this formula higher, so one may still be lower. They rest partly on a stored DFT result in VASP's r²SCAN+rVV10, shifted by a fit to the scale of our DFT code's r²SCAN+rVV10, and partly on a structure that a learned potential relaxed, and DFT didn't.", "The gap in r²SCAN+rVV10 is typically 20 to 30% too narrow, by our tests."], "values": {"sites": {"Cs1": {"Vzz_1e21_V_per_m2": -9.32, "asymmetry": 0.79, "Vzz_axis": "at 32° to its shortest bond (to Te)", "isotope": "133Cs", "quadrupole_coupling_size_MHz": 0.773, "highest_NQR_line_MHz": 0.155}, "Cs2": {"Vzz_1e21_V_per_m2": -7.06, "asymmetry": 0.32, "Vzz_axis": "towards a neighbouring Te", "isotope": "133Cs", "quadrupole_coupling_size_MHz": 0.585, "highest_NQR_line_MHz": 0.124}, "Cs3": {"Vzz_1e21_V_per_m2": -7.34, "asymmetry": 0.37, "Vzz_axis": "towards a neighbouring Te", "isotope": "133Cs", "quadrupole_coupling_size_MHz": 0.609, "highest_NQR_line_MHz": 0.129}, "Si": {"Vzz_1e21_V_per_m2": -2.01, "asymmetry": 0.02}, "Te1": {"Vzz_1e21_V_per_m2": 50.5, "asymmetry": 0.08}, "Te2": {"Vzz_1e21_V_per_m2": 48.7, "asymmetry": 0.07}}}, "structure": {"cell": {"a": 10.192, "b": 14.688, "c": 9.303, "beta": 115.67}, "sites": [["Cs", "4e", 0.25, 0.25, 0], ["Cs", "4h", 0, 0.1664, 0.5], ["Cs", "4i", 0.2779, 0, 0.3234], ["Si", "4i", 0.3988, 0, 0.867], ["Te", "4i", 0.1531, 0, 0.8754], ["Te", "8j", 0.089, 0.3601, 0.2854]], "relaxed_in": "r²SCAN+rVV10", "starting_structure": "a guess, made by putting other elements into another crystal's structure, and relaxing or resizing it with learned potentials"}, "ground_state": {"method": "r²SCAN+rVV10", "program": "our DFT code", "energy_above_hull_meV_per_atom": 0, "magnetic_order": "none"}, "run_times": {"this_property": ["Our DFT code, r²SCAN+rVV10 single point with electric field gradients (14 atoms, 64 k-points): 13 s on 16 vCPUs (AMD EPYC)."]}}